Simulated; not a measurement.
{"formula": "Na2CuSiS4", "space_group": "I-4", "property": "orbital make-up of the electronic states", "method": {"name": "r²SCAN, with Löwdin's projections of the states", "program": "our DFT code", "known_error": "In our tests on 61 crystals, our DFT code and VASP agreed within 0.05 eV on a centre and 1 point on a share nine times in ten, but another choice of orbitals often changes a share by 10 to 60% of itself, and typically moves a centre by 0.1 eV, or by 0.3 for an early metal's d and 0.7 for a metal's p."}, "notes": ["Our DFT code projects the states on free atoms' orbitals, made orthogonal by Löwdin's method, and our own script averages over energy, so counts and shares are approximate.", "A shell's centre is the mean energy of the middle 80% of its filled states, over all its element's atoms, and its marks are the means around their 10% and 90% points. Its count includes its share of the bonds, so a formally empty shell has one too.", "Energies are from the valence-band top, and states are counted down to −12 eV, or −17 for Si 3p and S 3p. A shell may have gaps between its marks, so its centre is a mean and needn't be a level. Weight in a distant band can pull a mark far out, and the centre too.", "The shares of the highest filled and the lowest empty state are means over any states that are degenerate with them. Those within 0.3 eV can differ, since a flatter band nearby can outweigh that state.", "The rest of the states lies in shells that aren't named, such as most elements' outer s, or in no orbital, as between the atoms. Most metals' empty p shells aren't projected on, so their neighbours' counts and shares take in part of that weight.", "The remaining notes are on the crystal's structure and ground state.", "r²SCAN can choose the wrong magnetic order, or give one to a crystal that really has none."], "caution": "The crystal's structure or ground state is in some doubt; see the notes after the results.", "values": {"filled_shells": {"Cu 3d": {"electrons_per_atom": 9.5, "centre_eV": -2.48, "lower_mark_eV": -4.0, "upper_mark_eV": -0.9}, "Si 3p": {"electrons_per_atom": 2.2, "centre_eV": null, "lower_mark_eV": null, "upper_mark_eV": -2.3}, "S 3p": {"electrons_per_atom": 4.9, "centre_eV": -2.47, "lower_mark_eV": -5.3, "upper_mark_eV": -0.6}}, "shares_within_0.3_eV_of_the_valence_band_top_percent": {"S 3p": 75, "Cu 3d": 19, "Si 3p": 1, "the rest": 5}, "shares_within_0.3_eV_of_the_conduction_band_bottom_percent": {"S 3p": 55, "Cu 3d": 36, "Si 3p": 2, "the rest": 8}, "shares_of_the_highest_filled_state_percent": {"S 3p": 75, "Cu 3d": 18, "the rest": 6}, "shares_of_the_lowest_empty_state_percent": {"S 3p": 50, "Cu 3d": 39, "the rest": 11}, "other_spins_edge_below_the_valence_band_top_eV": 0.06, "other_spins_edge_above_the_conduction_band_bottom_eV": 3.24, "top_and_bottom_have_opposite_spins": true}, "structure": {"cell": {"a": 6.546, "c": 7.656}, "sites": [["Na", "2a", 0, 0, 0], ["Na", "2c", 0, 0.5, 0.25], ["Cu", "2b", 0, 0, 0.5], ["Si", "2d", 0, 0.5, 0.75], ["S", "8g", 0.169, 0.2791, 0.6048]], "relaxed_in": "r²SCAN", "starting_structure": "a calculated one from the Open Quantum Materials Database"}, "ground_state": {"method": "r²SCAN", "program": "our DFT code", "energy_above_hull_meV_per_atom": 42, "magnetic_order": "ferromagnetic"}, "notes_on_the_results": {"notes": ["Part of Si 3p lies far down, among the s bands, which pull its lower mark down to −12.7 eV, and can pull its centre too, which comes out at −6.86 eV, so neither is given as a value.", "The remaining notes are on the crystal's structure and ground state.", "Without a U, the gap in r²SCAN of a compound with moments on an open d shell can be several times too narrow."]}, "run_times": {"this_property": ["Our DFT code, r²SCAN single point with density of states (8 atoms, 7×7×7 k-mesh, 12×12×12 k-mesh for the density of states, spin-polarised): 76 s on 16 vCPUs (Intel Xeon)."]}}